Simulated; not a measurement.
{"formula": "U2Mn12P7", "space_group": "P-6", "property": "magnetic ground state among collinear orders", "method": {"name": "r²SCAN", "program": "dft", "known_error": "On compounds of Ce, Yb and the actinides in our tests, it told rightly whether a magnet has a net moment or is an antiferromagnet in 29 of 41, and gave moments to 30 of 43 that have no magnetic order."}, "notes": ["The moments are spins alone, and a site's is that within a sphere whose radius is about 0.4 of its atom's shortest bond.", "A label such as U1 counts that element's sites, in the structure's order.", "The values with spin–orbit coupling rest on a further run, with no atom moved and the spins started along c. All the others leave it out. A small change in an actinide's spin doesn't show that the coupling matters little.", "The polarisation is averaged over about 0.1 eV.", "Moments that are too large can reverse the polarisation's sign, as they do in iron.", "A partly filled 5f shell has several states in r²SCAN, and a calculation can end in one that is up to 0.1 eV per atom above the lowest, with another gap and another ranking of the magnetic orders. In our tests, r²SCAN's volumes for metals with moments on uranium ran from 4% too small to 7% too large.", "The moments on uranium are the spins alone, without the orbital moment, which opposes the spin and is usually as large or larger. The real moments on uranium, and their order, may be quite different, and in many such metals they vanish.", "In our tests r²SCAN made most magnetic metals' net moments too large, a few by over half. A weak moment can be several times too large, and even a large one may not be real.", "DFT can miss strong correlation in the 5f bands of uranium, so the real states at the Fermi level may be quite different.", "r²SCAN's large moments on Mn made several metals' volumes over 5% too large in our tests."], "caution": "Some of these results are doubtful; see the notes after them.", "values": {"magnetic_order": "ferrimagnetic", "kind_of_order_is_decided_in_this_method": true, "net_moment_μB_per_formula_unit": 2.95, "magnetisation_T": 0.12, "site_moments_μB": {"U1": 2.23, "U2": -2.21, "Mn1": 2.91, "Mn2": -2.84, "Mn3": -2.74, "Mn4": 3.67, "P1": 0.04}, "spin_polarisation_at_fermi_level_percent": 32, "with_spin_orbit": {"sizes_of_spin_moments_μB": {"U": 2.04, "Mn": {"from": 2.72, "to": 3.67}}, "net_spin_moment_μB_per_formula_unit": 2.97}, "without_it_on_the_same_k_points": {"sizes_of_spin_moments_μB": {"U": 2.22, "Mn": {"from": 2.73, "to": 3.67}}, "net_spin_moment_μB_per_formula_unit": 2.99}, "list_of_orders": [{"order": "the ground state's order (spins opposed in none of the Mn2–Mn3 pairs at 2.67 Å, all of the Mn1–Mn2 pairs at 2.70 Å, all of the Mn2–Mn4 pairs at 2.79 Å and all of the Mn1–U2 pairs at 3.09 Å)", "energy_meV_per_magnetic_atom": -150}, {"order": "spins opposed in none of the Mn2–Mn3 pairs at 2.67 Å, none of the Mn1–Mn2 pairs at 2.70 Å, all of the Mn2–Mn4 pairs at 2.79 Å and all of the Mn1–U2 pairs at 3.09 Å", "energy_meV_per_magnetic_atom": -95}, {"order": "spins opposed in all of the Mn2–Mn3 pairs at 2.67 Å, none of the Mn1–Mn2 pairs at 2.70 Å, all of the Mn2–Mn4 pairs at 2.79 Å and all of the Mn1–U2 pairs at 3.09 Å", "energy_meV_per_magnetic_atom": -87}, {"order": "Mn opposed to U (spins opposed in none of the Mn2–Mn3 pairs at 2.67 Å, none of the Mn1–Mn2 pairs at 2.70 Å, none of the Mn2–Mn4 pairs at 2.79 Å and all of the Mn1–U2 pairs at 3.09 Å)", "energy_meV_per_magnetic_atom": -51}, {"order": "parallel spins (1.5 to 1.9 μB on U)", "energy_meV_per_magnetic_atom": 0}]}, "structure": {"cell": {"a": 9.729, "c": 3.591}, "sites": [["U", "1a", 0, 0, 0], ["U", "1d", "1/3", "2/3", 0.5], ["Mn", "3j", 0.0985, 0.389, 0], ["Mn", "3j", 0.3935, 0.2157, 0], ["Mn", "3k", 0.0494, 0.7691, 0.5], ["Mn", "3k", 0.5375, 0.1033, 0.5], ["P", "1e", "2/3", "1/3", 0], ["P", "3j", 0.0823, 0.626, 0], ["P", "3k", 0.2526, 0.0426, 0.5]], "relaxed_in": "r²SCAN", "starting_structure": "a calculated one from the Materials Project"}, "ground_state": {"method": "r²SCAN", "program": "dft", "energy_above_hull_meV_per_atom": 0}, "notes_on_the_results": {"notes": ["By their coarse meshes of k-points, the list's energies can be several meV off.", "Spins are parallel out to 2.67 Å, and opposed in all of the Mn1–Mn2 pairs at 2.70 Å and in all of the Mn1–Mn3 pairs at 2.71 Å.", "This is the lowest state found from 105 collinear starts. The list's distances and energies, per U or Mn atom, are from rougher runs with fewer k-points, on one structure close to the final one. With the two compared states relaxed and with the full k-points, this state lies 58 meV per U or Mn atom below the state that parallel spins led to. Some spins of a parallel start turned over by themselves, so there is no relaxed parallel state to compare with. The list leaves out further states, from −87 up."]}}